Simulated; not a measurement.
{"formula": "PrPdSb2", "space_group": "P4/nmm", "property": "plasma frequency and Fermi velocity", "method": {"name": "r²SCAN+rVV10", "program": "Our DFT code and BoltzTraP2 26.3.1", "known_error": "In our tests on 28 metals, its plasma frequencies missed the measured ones by 13% in the median and were mostly too high, most of all in the magnets Fe and FeSn, at 1.7 and 2.6 times the measured."}, "notes": ["BoltzTraP2 interpolated the bands from 1680 irreducible k-points. The sums over the Fermi surface are at 300 K, without spin–orbit coupling. The plasma frequency is Drude's, unscreened. All electrons are taken to have one mean free path λ, which isn't calculated. Correlations that make electrons heavier are left out.", "The remaining notes are on the crystal's structure and ground state.", "Pr is calculated as trivalent, with its 4f electrons held in the core, so their moment and levels are left out. Its PAW file is pslibrary's, regenerated with an added f projector that was set by agreement with VASP.", "The ground state's values with spin–orbit coupling are our DFT code's without it, plus the changes that VASP finds in r²SCAN, since our DFT code can't add it with our PAW files that hold 4f electrons in the core."], "values": {"plasma_frequency_eV": 3.87, "rms_fermi_velocity_1e5_m_per_s": 4.73, "resistivity_times_mean_free_path_1e-16_ohm_m2": 17.9, "lowest_plasma_frequency_eV": 2.34, "highest_plasma_frequency_eV": 4.44, "resistivity_times_mean_free_path_along_best_axis_1e-16_ohm_m2": 13.9, "resistivity_times_mean_free_path_along_worst_axis_1e-16_ohm_m2": 42.4}, "structure": {"origin_choice": 2, "cell": {"a": 4.469, "c": 9.97}, "sites": [["Pr", "2c", 0.25, 0.25, 0.2493], ["Pd", "2a", 0.75, 0.25, 0], ["Sb", "2b", 0.75, 0.25, 0.5], ["Sb", "2c", 0.25, 0.25, 0.8515]], "relaxed_in": "r²SCAN+rVV10", "starting_structure": "a calculated one from the Materials Project"}, "ground_state": {"method": "r²SCAN+rVV10", "program": "our DFT code", "energy_above_hull_meV_per_atom": 0, "magnetic_order_without_4f_moments": "none"}, "notes_on_the_results": {"notes": ["The plasma frequency is 4.44 eV in the ab plane and 2.34 along c, with a root mean square of 3.87. On their own k-mesh, these sums have 0.64 states per eV and atom at the Fermi level.", "The resistivity times λ is 13.9 × 10⁻¹⁶ Ω m² in the ab plane and 42.4 along c, with a harmonic mean of 17.9."]}, "run_times": {"this_property": ["Our DFT code, r²SCAN+rVV10 single point with band energies (8 atoms, 256 k-points, bands at 50 k-points): 20 s on 4 vCPUs (AMD EPYC).", "Our DFT code, r²SCAN+rVV10 single point with band energies, 8 runs (8 atoms, 256 k-points): from 11 s (bands at 115 k-points) to 37 s (bands at 1,680 k-points) on 16 vCPUs (AMD EPYC), summing to 2.4 min.", "BoltzTraP2, band interpolation and Boltzmann transport, 5 runs (8 atoms): from 7 s (5 bands, 50 irreducible k-points) to 35 s (6 bands, 1,680 irreducible k-points) on 4 vCPUs (AMD EPYC), summing to 67 s.", "Together these used 44 vCPU-minutes."]}}